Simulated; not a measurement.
{"formula": "FeCO3", "space_group": "R-3c", "property": "relaxed structure and ground state", "method": {"name": "AM05", "program": "VASP 6.6.1", "in_general": "The crystal is relaxed with density functional theory in VASP, a plane-wave PAW code, using AM05, a GGA functional, with spin. DFT starts from a learned potential's guess (PET-MAD or PET-OMat) where that lies near the starting structure, and from the starting structure too where the guess goes far. A few collinear magnetic orders are tried wherever a moment survives, and the relaxation keeps the starting symmetry unless such an order lowers it. All this is at 0 K, for perfectly ordered crystals, without zero-point energy, spin–orbit coupling, a Hubbard U or long-range dispersion forces. VASP gives the energies, forces and stresses, and our own optimiser moves the atoms and the cell, with the stress corrected for the finite cutoff.", "caveats": ["The ground state's runs didn't search the filling of the open d or f shell, so a state of lower energy, perhaps with a gap, may have been missed."]}, "caution": "Some of these results are doubtful; see the notes after them.", "values": {"volume_Å3_per_atom": 9.47, "density_g_per_cm3": 4.06, "band_gap_eV": 0.0, "magnetic_order": "ferromagnetic", "net_spin_moment_μB_per_formula_unit": 4.0, "largest_atomic_spin_moment_μB": 3.39}, "structure": {"cell": {"a": 4.679, "c": 14.992}, "sites": [["Fe", "6b", 0, 0, 0], ["C", "6a", 0, 0, 0.25], ["O", "18e", 0.2762, 0, 0.25]], "relaxed_in": "AM05", "starting_structure": "a measured one from the Crystallography Open Database", "before_relaxation": {"space_group": "R-3c", "cell": {"a": 4.687, "c": 15.383}, "sites": [["Fe", "6b", 0, 0, 0], ["C", "6a", 0, 0, 0.25], ["O", "18e", 0.2743, 0, 0.25]]}}, "measured": ["Measured at an unlisted temperature: a = 4.687 Å and c = 15.383 Å (Elliot, Acta Crystallographica B, 2010; COD 2104746). The relaxed volume is 2.9% smaller. In the measured cell, the relaxed fractional coordinates put every atom within 0.01 Å of its measured place."], "notes_on_the_results": {"notes": ["Relaxed FeCO₃: space group R-3c, 10 atoms in the primitive cell, 9.47 Å³ per atom, 4.06 g/cm³", "Neighbours: Fe has 6 O at 2.12 Å [FeO₆ octahedron]. C has 3 O at 1.29 Å. O has 1 C at 1.29 Å and 2 Fe at 2.12 Å. The shortest Fe–Fe distance is 3.68 Å.", "Elemental C couldn't be calculated in AM05, so there is no formation energy.", "Elemental O couldn't be calculated in AM05, so there is no formation energy.", "Magnetism: undecided, since the lowest states are too close to rank with confidence. One has opposed spins and no net moment, and the results here are for another, which is ferromagnetic, with a net moment of 4.00 μB per formula unit (μ₀M = 0.984 T). The moments within atomic spheres, whose radii are about 0.4 of each atom's shortest bond and so grow with it, are Fe 3.39, O 0.07 μB.", "This is the lowest state found from 12 collinear starts. On the structure relaxed from parallel spins, rougher runs with fewer k-points give the states these energies in meV per Fe, by the share of Fe–Fe pairs that are opposed: parallel, 0; 1/3 at 3.68 Å and 2/3 at 4.68 Å, +4.0; 1/3 at 3.68 Å and 1/3 at 4.68 Å, +6.8; half at 3.68 Å and none at 4.68 Å, +13.3; all at 3.68 Å and none at 4.68 Å, +29. The list leaves out further states, from +16.6 up.", "The Fe ions lie on a symmetry axis with their d level partly filled. Uniform strains that split it led to no clearly lower state, but no run started from a Jahn–Teller distortion that alternates from ion to ion. So AM05 could have missed a gap that needs such a distortion, or an order of the orbitals or charges.", "Band gap (AM05): none, so it is a metal. The density of states at the Fermi level, averaged over about 0.1 eV, is 1.18 per eV per atom. Its spin polarisation is 100%, in favour of the minority spin. It is a half-metal: the majority spin has a gap of 2.86 eV, with the Fermi level 1.03 eV above the gap's lower edge."]}, "run_times": {"this_calculation": ["VASP, AM05 single point, 12 runs (10 atoms): from 17 s (196 k-points, light settings) to 1.8 min (675 k-points, spin-polarised) on 16 vCPUs, summing to 11 min.", "VASP, AM05 single point, 5 runs (spin-polarised, light settings): from 76 s (20 atoms, 98 k-points) to 8.7 min (40 atoms, 64 k-points) on 32 vCPUs, summing to 21 min.", "The learned potential PET-OMat, finite-difference Hessian to precondition DFT's relaxation, 3 runs (10 atoms): 7 to 9 s each on 4 vCPUs (AMD EPYC), summing to 24 s.", "VASP, AM05 relaxation, 3 runs (10 atoms, spin-polarised): from 2.8 min (200 k-points, 4 steps) to 8.9 min (480 k-points, 3 steps) on 16 vCPUs, summing to 20 min.", "VASP, AM05 single point with band energies (10 atoms, 675 k-points, bands at 179 k-points, spin-polarised): 3.5 min on 16 vCPUs (AMD EPYC).", "Together these used 21 vCPU-hours."]}}